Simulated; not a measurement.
{"formula": "C4HN7O3", "space_group": "P2_1/c", "property": "refractive index and optical absorption", "method": {"name": "r²SCAN+rVV10 by independent particles, moved to HSE06's gap, without excitons, local fields, phonons or spin–orbit coupling", "program": "dft", "known_error": "In our tests on three crystals of molecules or rare-gas atoms the refractive index was 6 to 9% too high, partly because their relaxed cells are denser than the measured ones."}, "notes": ["Local fields, which are strong in a molecule or a molecular ion, would lower the index most along its bonds, and can halve the birefringence, though they hardly changed a carbonate's.", "The onsets rest on HSE06's gap, which is too narrow in such crystals, and leave out excitons, which lower a real edge and so take back much of that error, or reverse it. In our two tests, that gap lay 0.3 and 0.4 eV above the measured edge of absorption.", "Coordinates of k are in the reciprocal axes of the conventional cell.", "The remaining notes are on the crystal's structure and ground state.", "In a crystal of molecules, the gap in r²SCAN+rVV10 was typically 35 to 45% narrower than by G₀W₀ in our tests."], "values": {"refractive_index_at_long_wavelengths": 1.89, "electronic_permittivity": 3.56, "refractive_index_at_589_nm": 1.97, "refractive_index_at_589_nm_by_polarisation": {"nearly perpendicular to the ab plane": 1.7, "along b": 1.91, "at 3° from a": 2.26}, "birefringence_at_long_wavelengths": 0.489, "birefringence_at_589_nm": 0.56, "abbe_number": 13, "onset_of_direct_absorption_at_1_per_μm_eV": 3.41, "onset_above_band_gap_eV": 0.15, "onset_of_direct_absorption_at_10_per_μm_eV": 3.47, "direct_absorption_at_589_nm_per_μm": 0, "efficiency_of_an_ideal_solar_cell_0.5_μm_thick_by_direct_absorption_percent": 1.6}, "structure": {"cell": {"a": 9.317, "b": 5.114, "c": 16.925, "beta": 117}, "sites": [["C", "4e", 0.077, 0.0808, 0.1465], ["C", "4e", 0.0806, 0.586, 0.3563], ["C", "4e", 0.2105, 0.0867, 0.9051], ["C", "4e", 0.2255, 0.1995, 0.4597], ["H", "4e", 0.2509, 0.7489, 0.5708], ["O", "4e", 0.2485, 0.5975, 0.6063], ["O", "4e", 0.2779, 0.712, 0.3321], ["O", "4e", 0.469, 0.0923, 0.9128], ["N", "4e", 0.0982, 0.8975, 0.1005], ["N", "4e", 0.1226, 0.7593, 0.314], ["N", "4e", 0.1821, 0.272, 0.1999], ["N", "4e", 0.2421, 0.0197, 0.5042], ["N", "4e", 0.3113, 0.1843, 0.6977], ["N", "4e", 0.3344, 0.0137, 0.8902], ["N", "4e", 0.4307, 0.1095, 0.7055]], "relaxed_in": "r²SCAN+rVV10", "starting_structure": "a measured one from the Crystallography Open Database"}, "ground_state": {"method": "r²SCAN+rVV10", "program": "dft", "energy_above_hull_meV_per_atom": 774, "magnetic_order": "none"}, "notes_on_the_results": {"notes": ["Every transition is moved up by 0.89 eV, which makes the least direct gap 3.41 eV, as in HSE06. The band gap in HSE06 is 3.25 eV, and without phonons nothing is absorbed between the two.", "The transition across r²SCAN+rVV10's least direct gap, at a point near k = (0, 0.23, 0), is weak: its Kane energy 2|p|²/m is 0.22 eV, as a mean over polarisations. The first transition at that point whose mean Kane energy is 1 eV or more lies 0.99 eV higher. But absorption is strong just above that gap, so the transition across the least direct gap doesn't describe the edge.", "Some polarisation reaches 1 per μm at 3.41 eV, and at 3.60 eV all of them do, a spread of 0.19 eV. The first polarisation lies at 30° from a and the last at 57° from c, 90° apart.", "Up to 10 eV, the mean ε₂, smoothed by 0.1 eV, has 7 peaks, of which the lowest in energy and the most prominent are 5.7 at 4.5 eV, 4.7 at 6.1 eV, 2.9 at 7.7 eV and 3.3 at 8.5 eV.", "The remaining notes are on the crystal's structure and ground state.", "Its volume ends 7% smaller than in the measured structure from which it began. The calculation leaves out thermal and zero-point expansion."]}, "run_times": {"this_property": ["HSE06 single point with band energies (60 atoms, 18 k-points, bands at 9 k-points): 76 s on 32 vCPUs (Intel Xeon).", "r²SCAN+rVV10 single point with independent-particle optics (60 atoms, 24 k-points, 12-point k-mesh for the optics, 302 bands, k·p interpolation between the k-points): 95 s on 16 vCPUs (Intel Xeon).", "r²SCAN+rVV10 single point with independent-particle optics (60 atoms, 24 k-points, 1 k-point for the optics, 89 empty bands): 47 s on 16 vCPUs (Intel Xeon).", "Together these used 78 vCPU-minutes."]}}